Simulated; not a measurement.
{"formula": "Ba4Sr3Ca", "space_group": "P4/mmm", "property": "a calculation that gave no result", "of": {"calculation": "relaxation and ground state"}, "method": {"name": "r²SCAN", "program": "dft"}, "structure": {"cell": {"a": 4.844, "c": 19.56}, "sites": [["Ba", "2g", 0, 0, 0.1273], ["Ba", "2g", 0, 0, 0.3835], ["Sr", "1c", 0.5, 0.5, 0], ["Sr", "2h", 0.5, 0.5, 0.2551], ["Ca", "1d", 0.5, 0.5, 0.5]], "relaxed_in": null, "starting_structure": "a calculated one from the Alexandria database"}, "notes_on_the_results": {"notes": ["The electrons settled in another state when the bands were calculated."]}, "run_times": {"relaxation_and_ground_state": ["The learned potential PET-MAD, first guess at the structure, which DFT may not use (8 atoms): 14 s on 4 vCPUs (Intel Xeon).", "r²SCAN single point, 7 runs (8 atoms): from 9 s (64 k-points, light settings) to 62 s (64 k-points, spin-polarised, light settings) on 4 vCPUs (AMD EPYC), summing to 4.3 min.", "r²SCAN single point, 3 runs (16 atoms, spin-polarised, light settings): from 15 s (49 k-points) to 36 s (50 k-points) on 16 vCPUs (AMD EPYC), summing to 72 s.", "r²SCAN relaxation, 4 runs (8 atoms): from 10 s (98 k-points, 5 steps) to 70 s (196 k-points, spin-polarised, 6 steps) on 16 vCPUs (AMD EPYC), summing to 2.2 min.", "r²SCAN single point with band energies, 2 runs (8 atoms, 196 k-points, bands at 75 k-points, spin-polarised): 29 to 37 s each on 16 vCPUs (AMD EPYC).", "r²SCAN single point with band energies, 2 runs (8 atoms, 196 k-points, bands at 75 k-points, spin-polarised): 3.0 to 4.3 min each on 16 vCPUs (AMD EPYC).", "Together these used 3.4 vCPU-hours."]}}